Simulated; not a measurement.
{"formula": "ZnS", "space_group": "P3m1", "property": "electric field gradients and quadrupole couplings", "method": {"name": "r²SCAN", "program": "dft", "known_error": "In our tests on 74 crystals, 83 quadrupole couplings of various elements lay typically 10% from the measured ones, and within 25% four times in five, though small ones can be far off."}, "notes": ["The gradients are for atoms at rest. Vzz is the tensor's principal value of largest size. A coupling is the size of eQVzz/h, for the isotope's tabulated quadrupole moment Q (Stone, IAEA, INDC(NDS)-0833, 2021). A site's number counts its element's sites in the structure's order.", "The remaining notes are on the crystal's structure and ground state.", "The gap in r²SCAN is typically 20 to 30% too narrow, by our tests."], "values": {"sites": {"Zn1": {"Vzz_1e21_V_per_m2": 0.033, "asymmetry": 0.0, "Vzz_axis": "along c (towards a neighbouring S)", "isotope": "67Zn", "quadrupole_coupling_size_MHz": 0.098, "highest_NQR_line_MHz": 0.03}, "Zn2": {"Vzz_1e21_V_per_m2": 0.065, "asymmetry": 0.0, "Vzz_axis": "along c (towards a neighbouring S)", "isotope": "67Zn", "quadrupole_coupling_size_MHz": 0.193, "highest_NQR_line_MHz": 0.058}, "Zn3": {"Vzz_1e21_V_per_m2": 0.066, "asymmetry": 0.0, "Vzz_axis": "along c (towards a neighbouring S)", "isotope": "67Zn", "quadrupole_coupling_size_MHz": 0.196, "highest_NQR_line_MHz": 0.059}, "Zn4": {"Vzz_1e21_V_per_m2": 0.049, "asymmetry": 0.0, "Vzz_axis": "along c (towards a neighbouring S)", "isotope": "67Zn", "quadrupole_coupling_size_MHz": 0.144, "highest_NQR_line_MHz": 0.043}, "Zn5": {"Vzz_1e21_V_per_m2": 0.034, "asymmetry": 0.0, "Vzz_axis": "along c (towards a neighbouring S)", "isotope": "67Zn", "quadrupole_coupling_size_MHz": 0.101, "highest_NQR_line_MHz": 0.03}, "Zn6": {"Vzz_1e21_V_per_m2": 0.048, "asymmetry": 0.0, "Vzz_axis": "along c (towards a neighbouring S)", "isotope": "67Zn", "quadrupole_coupling_size_MHz": 0.142, "highest_NQR_line_MHz": 0.043}, "Zn7": {"Vzz_1e21_V_per_m2": 0.035, "asymmetry": 0.0, "Vzz_axis": "along c (towards a neighbouring S)", "isotope": "67Zn", "quadrupole_coupling_size_MHz": 0.102, "highest_NQR_line_MHz": 0.031}, "Zn8": {"Vzz_1e21_V_per_m2": 0.047, "asymmetry": 0.0, "Vzz_axis": "along c (towards a neighbouring S)", "isotope": "67Zn", "quadrupole_coupling_size_MHz": 0.14, "highest_NQR_line_MHz": 0.042}, "Zn9": {"Vzz_1e21_V_per_m2": -0.068, "asymmetry": 0.0, "Vzz_axis": "along c (towards a neighbouring S)", "isotope": "67Zn", "quadrupole_coupling_size_MHz": 0.2, "highest_NQR_line_MHz": 0.06}, "Zn10": {"Vzz_1e21_V_per_m2": -0.068, "asymmetry": 0.0, "Vzz_axis": "along c (towards a neighbouring S)", "isotope": "67Zn", "quadrupole_coupling_size_MHz": 0.202, "highest_NQR_line_MHz": 0.061}, "Zn11": {"Vzz_1e21_V_per_m2": -0.067, "asymmetry": 0.0, "Vzz_axis": "along c (towards a neighbouring S)", "isotope": "67Zn", "quadrupole_coupling_size_MHz": 0.197, "highest_NQR_line_MHz": 0.059}, "Zn12": {"Vzz_1e21_V_per_m2": 0.017, "asymmetry": 0.0, "Vzz_axis": "along c (towards a neighbouring S)", "isotope": "67Zn", "quadrupole_coupling_size_MHz": 0.051, "highest_NQR_line_MHz": 0.015}, "Zn13": {"Vzz_1e21_V_per_m2": 0.035, "asymmetry": 0.0, "Vzz_axis": "along c (towards a neighbouring S)", "isotope": "67Zn", "quadrupole_coupling_size_MHz": 0.104, "highest_NQR_line_MHz": 0.031}, "Zn14": {"Vzz_1e21_V_per_m2": 0.048, "asymmetry": 0.0, "Vzz_axis": "along c (towards a neighbouring S)", "isotope": "67Zn", "quadrupole_coupling_size_MHz": 0.141, "highest_NQR_line_MHz": 0.042}, "Zn15": {"Vzz_1e21_V_per_m2": 0.036, "asymmetry": 0.0, "Vzz_axis": "along c (towards a neighbouring S)", "isotope": "67Zn", "quadrupole_coupling_size_MHz": 0.105, "highest_NQR_line_MHz": 0.031}, "Zn16": {"Vzz_1e21_V_per_m2": 0.064, "asymmetry": 0.0, "Vzz_axis": "along c (towards a neighbouring S)", "isotope": "67Zn", "quadrupole_coupling_size_MHz": 0.19, "highest_NQR_line_MHz": 0.057}, "Zn17": {"Vzz_1e21_V_per_m2": 0.048, "asymmetry": 0.0, "Vzz_axis": "along c (towards a neighbouring S)", "isotope": "67Zn", "quadrupole_coupling_size_MHz": 0.142, "highest_NQR_line_MHz": 0.043}, "Zn18": {"Vzz_1e21_V_per_m2": -0.067, "asymmetry": 0.0, "Vzz_axis": "along c (towards a neighbouring S)", "isotope": "67Zn", "quadrupole_coupling_size_MHz": 0.198, "highest_NQR_line_MHz": 0.06}, "Zn19": {"Vzz_1e21_V_per_m2": 0.019, "asymmetry": 0.0, "Vzz_axis": "along c (towards a neighbouring S)", "isotope": "67Zn", "quadrupole_coupling_size_MHz": 0.055, "highest_NQR_line_MHz": 0.016}, "Zn20": {"Vzz_1e21_V_per_m2": -0.068, "asymmetry": 0.0, "Vzz_axis": "along c (towards a neighbouring S)", "isotope": "67Zn", "quadrupole_coupling_size_MHz": 0.202, "highest_NQR_line_MHz": 0.061}, "Zn21": {"Vzz_1e21_V_per_m2": -0.068, "asymmetry": 0.0, "Vzz_axis": "along c (towards a neighbouring S)", "isotope": "67Zn", "quadrupole_coupling_size_MHz": 0.201, "highest_NQR_line_MHz": 0.06}, "Zn22": {"Vzz_1e21_V_per_m2": -0.069, "asymmetry": 0.0, "Vzz_axis": "along c (towards a neighbouring S)", "isotope": "67Zn", "quadrupole_coupling_size_MHz": 0.203, "highest_NQR_line_MHz": 0.061}, "Zn23": {"Vzz_1e21_V_per_m2": -0.07, "asymmetry": 0.0, "Vzz_axis": "along c (towards a neighbouring S)", "isotope": "67Zn", "quadrupole_coupling_size_MHz": 0.205, "highest_NQR_line_MHz": 0.062}, "Zn24": {"Vzz_1e21_V_per_m2": 0.017, "asymmetry": 0.0, "Vzz_axis": "along c (towards a neighbouring S)", "isotope": "67Zn", "quadrupole_coupling_size_MHz": 0.05, "highest_NQR_line_MHz": 0.015}, "S1": {"Vzz_1e21_V_per_m2": 0.08, "asymmetry": 0.0, "isotope": "33S", "quadrupole_coupling_size_MHz": 0.134, "highest_NQR_line_MHz": 0.067}, "S2": {"Vzz_1e21_V_per_m2": 0.091, "asymmetry": 0.0, "isotope": "33S", "quadrupole_coupling_size_MHz": 0.152, "highest_NQR_line_MHz": 0.076}, "S3": {"Vzz_1e21_V_per_m2": 0.093, "asymmetry": 0.0, "isotope": "33S", "quadrupole_coupling_size_MHz": 0.156, "highest_NQR_line_MHz": 0.078}, "S4": {"Vzz_1e21_V_per_m2": 0.02, "asymmetry": 0.0, "isotope": "33S", "quadrupole_coupling_size_MHz": 0.033, "highest_NQR_line_MHz": 0.017}, "S5": {"Vzz_1e21_V_per_m2": 0.083, "asymmetry": 0.0, "isotope": "33S", "quadrupole_coupling_size_MHz": 0.14, "highest_NQR_line_MHz": 0.07}, "S6": {"Vzz_1e21_V_per_m2": 0.019, "asymmetry": 0.0, "isotope": "33S", "quadrupole_coupling_size_MHz": 0.032, "highest_NQR_line_MHz": 0.016}, "S7": {"Vzz_1e21_V_per_m2": 0.083, "asymmetry": 0.0, "isotope": "33S", "quadrupole_coupling_size_MHz": 0.14, "highest_NQR_line_MHz": 0.07}, "S8": {"Vzz_1e21_V_per_m2": 0.018, "asymmetry": 0.0, "isotope": "33S", "quadrupole_coupling_size_MHz": 0.03, "highest_NQR_line_MHz": 0.015}, "S9": {"Vzz_1e21_V_per_m2": 0.2, "asymmetry": 0.0, "isotope": "33S", "quadrupole_coupling_size_MHz": 0.343, "highest_NQR_line_MHz": 0.171}, "S10": {"Vzz_1e21_V_per_m2": 0.2, "asymmetry": 0.0, "isotope": "33S", "quadrupole_coupling_size_MHz": 0.341, "highest_NQR_line_MHz": 0.171}, "S11": {"Vzz_1e21_V_per_m2": 0.21, "asymmetry": 0.0, "isotope": "33S", "quadrupole_coupling_size_MHz": 0.347, "highest_NQR_line_MHz": 0.173}, "S12": {"Vzz_1e21_V_per_m2": 0.011, "asymmetry": 0.0, "isotope": "33S", "quadrupole_coupling_size_MHz": 0.019, "highest_NQR_line_MHz": 0.009}, "S13": {"Vzz_1e21_V_per_m2": 0.083, "asymmetry": 0.0, "isotope": "33S", "quadrupole_coupling_size_MHz": 0.14, "highest_NQR_line_MHz": 0.07}, "S14": {"Vzz_1e21_V_per_m2": 0.018, "asymmetry": 0.0, "isotope": "33S", "quadrupole_coupling_size_MHz": 0.031, "highest_NQR_line_MHz": 0.015}, "S15": {"Vzz_1e21_V_per_m2": 0.082, "asymmetry": 0.0, "isotope": "33S", "quadrupole_coupling_size_MHz": 0.137, "highest_NQR_line_MHz": 0.069}, "S16": {"Vzz_1e21_V_per_m2": 0.092, "asymmetry": 0.0, "isotope": "33S", "quadrupole_coupling_size_MHz": 0.154, "highest_NQR_line_MHz": 0.077}, "S17": {"Vzz_1e21_V_per_m2": 0.015, "asymmetry": 0.0, "isotope": "33S", "quadrupole_coupling_size_MHz": 0.025, "highest_NQR_line_MHz": 0.013}, "S18": {"Vzz_1e21_V_per_m2": 0.21, "asymmetry": 0.0, "isotope": "33S", "quadrupole_coupling_size_MHz": 0.346, "highest_NQR_line_MHz": 0.173}, "S19": {"Vzz_1e21_V_per_m2": 0.011, "asymmetry": 0.0, "isotope": "33S", "quadrupole_coupling_size_MHz": 0.018, "highest_NQR_line_MHz": 0.009}, "S20": {"Vzz_1e21_V_per_m2": 0.21, "asymmetry": 0.0, "isotope": "33S", "quadrupole_coupling_size_MHz": 0.346, "highest_NQR_line_MHz": 0.173}, "S21": {"Vzz_1e21_V_per_m2": 0.21, "asymmetry": 0.0, "isotope": "33S", "quadrupole_coupling_size_MHz": 0.345, "highest_NQR_line_MHz": 0.173}, "S22": {"Vzz_1e21_V_per_m2": 0.2, "asymmetry": 0.0, "isotope": "33S", "quadrupole_coupling_size_MHz": 0.343, "highest_NQR_line_MHz": 0.171}, "S23": {"Vzz_1e21_V_per_m2": 0.2, "asymmetry": 0.0, "isotope": "33S", "quadrupole_coupling_size_MHz": 0.344, "highest_NQR_line_MHz": 0.172}, "S24": {"Vzz_1e21_V_per_m2": 0.007, "asymmetry": 0.0, "isotope": "33S", "quadrupole_coupling_size_MHz": 0.011, "highest_NQR_line_MHz": 0.005}}}, "structure": {"cell": {"a": 3.81, "c": 74.755}, "sites": [["Zn", "1a", 0, 0, 0], ["Zn", "1a", 0, 0, 0.0834], ["Zn", "1a", 0, 0, 0.1667], ["Zn", "1a", 0, 0, 0.2501], ["Zn", "1a", 0, 0, 0.375], ["Zn", "1a", 0, 0, 0.4584], ["Zn", "1a", 0, 0, 0.625], ["Zn", "1a", 0, 0, 0.7084], ["Zn", "1a", 0, 0, 0.8751], ["Zn", "1b", "1/3", "2/3", 0.0417], ["Zn", "1b", "1/3", "2/3", 0.2084], ["Zn", "1b", "1/3", "2/3", 0.3334], ["Zn", "1b", "1/3", "2/3", 0.5], ["Zn", "1b", "1/3", "2/3", 0.5834], ["Zn", "1b", "1/3", "2/3", 0.75], ["Zn", "1b", "1/3", "2/3", 0.8334], ["Zn", "1b", "1/3", "2/3", 0.9168], ["Zn", "1c", "2/3", "1/3", 0.1251], ["Zn", "1c", "2/3", "1/3", 0.2917], ["Zn", "1c", "2/3", "1/3", 0.4167], ["Zn", "1c", "2/3", "1/3", 0.5417], ["Zn", "1c", "2/3", "1/3", 0.6667], ["Zn", "1c", "2/3", "1/3", 0.7917], ["Zn", "1c", "2/3", "1/3", 0.9584], ["S", "1a", 0, 0, 0.0312], ["S", "1a", 0, 0, 0.1146], ["S", "1a", 0, 0, 0.198], ["S", "1a", 0, 0, 0.2813], ["S", "1a", 0, 0, 0.4062], ["S", "1a", 0, 0, 0.4896], ["S", "1a", 0, 0, 0.6562], ["S", "1a", 0, 0, 0.7396], ["S", "1a", 0, 0, 0.9063], ["S", "1b", "1/3", "2/3", 0.073], ["S", "1b", "1/3", "2/3", 0.2397], ["S", "1b", "1/3", "2/3", 0.3646], ["S", "1b", "1/3", "2/3", 0.5312], ["S", "1b", "1/3", "2/3", 0.6146], ["S", "1b", "1/3", "2/3", 0.7812], ["S", "1b", "1/3", "2/3", 0.8646], ["S", "1b", "1/3", "2/3", 0.948], ["S", "1c", "2/3", "1/3", 0.1563], ["S", "1c", "2/3", "1/3", 0.323], ["S", "1c", "2/3", "1/3", 0.448], ["S", "1c", "2/3", "1/3", 0.573], ["S", "1c", "2/3", "1/3", 0.698], ["S", "1c", "2/3", "1/3", 0.823], ["S", "1c", "2/3", "1/3", 0.9896]], "relaxed_in": "r²SCAN", "starting_structure": "a calculated one from the Materials Project"}, "ground_state": {"method": "r²SCAN", "program": "dft", "energy_above_hull_meV_per_atom": 0, "magnetic_order": "none"}, "run_times": {"this_property": ["r²SCAN single point with electric field gradients (48 atoms, 100 k-points): 26 s on 16 vCPUs (AMD EPYC)."]}}